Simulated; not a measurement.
{"formula": "MgCrTi(PO4)3", "space_group": "R3c", "property": "orbital make-up of the electronic states", "method": {"name": "r²SCAN+U (U = 1 eV on Cr and 1.4 eV on Ti), with Löwdin's projections of the states", "program": "our DFT code", "known_error": "In our tests on eleven compounds of Cr to Ni, VASP's U, which acts on other orbitals than our DFT code's, gave the d states 1 to 9 points more of the valence edge, in one made the lowest empty state another band's, and moved the d states' centre up by up to 0.4 eV and the anion's p down by up to 0.6 in the five where those were compared, while another choice of orbitals often changes a share by 10 to 60% of itself."}, "notes": ["Our DFT code projects the states on free atoms' orbitals, made orthogonal by Löwdin's method, and our own script averages over energy, so counts and shares are approximate.", "A shell's centre is the mean energy of the middle 80% of its filled states, over all its element's atoms, and its marks are the means around their 10% and 90% points. Its count includes its share of the bonds, so a formally empty shell has one too.", "What a shell has below the lowest energy that is counted, as in the 2s bands of N, O and F, is left out, so its count can be short.", "Energies are from the valence-band top, and states are counted down to −12 eV. A shell may have gaps between its marks, so its centre is a mean and needn't be a level. Weight in a distant band can pull a mark far out, and the centre too.", "The U lowers the filled states of the shell that it acts on and raises the empty ones, so these figures depend on its size.", "The shares of the highest filled and the lowest empty state are means over any states that are degenerate with them. Those within 0.3 eV can differ, since a flatter band nearby can outweigh that state.", "The rest of the states lies in shells that aren't named, such as most elements' outer s, or in no orbital, as between the atoms. Most metals' empty p shells aren't projected on, so their neighbours' counts and shares take in part of that weight.", "The remaining notes are on the crystal's structure and ground state.", "In our tests on oxides, the gap in r²SCAN with a U missed measured ones by 0.5 eV on average, and was about as often too wide as too narrow.", "r²SCAN+U can choose the wrong magnetic order, or give one to a crystal that really has none."], "caution": "The crystal's structure or ground state is in some doubt; see the notes after the results.", "values": {"filled_shells": {"Cr 3d": {"electrons_per_atom": 4.0, "centre_eV": -2.3, "lower_mark_eV": -6.4, "upper_mark_eV": -0.1}, "Ti 3d": {"electrons_per_atom": 1.9, "centre_eV": -4.85, "lower_mark_eV": -8.2, "upper_mark_eV": -2.1}, "P 3p": {"electrons_per_atom": 1.0, "centre_eV": -6.07, "lower_mark_eV": -7.3, "upper_mark_eV": -3.2}, "O 2p": {"electrons_per_atom": 5.1, "centre_eV": -3.83, "lower_mark_eV": -7.4, "upper_mark_eV": -1.4}}, "shares_within_0.3_eV_of_the_valence_band_top_percent": {"Cr 3d": 52, "O 2p": 43, "P 3p": 1, "Ti 3d": 1, "the rest": 3}, "shares_within_0.3_eV_of_the_conduction_band_bottom_percent": {"Ti 3d": 81, "O 2p": 13, "P 3p": 2, "Cr 3d": 1, "the rest": 4}, "shares_of_the_highest_filled_state_percent": {"Cr 3d": 49, "O 2p": 48, "the rest": 3}, "shares_of_the_lowest_empty_state_percent": {"Ti 3d": 82, "O 2p": 10, "Cr 3d": 2, "P 3p": 1, "the rest": 6}, "other_spins_edge_below_the_valence_band_top_eV": 0.72, "other_spins_edge_above_the_conduction_band_bottom_eV": 0.02, "top_and_bottom_have_opposite_spins": true}, "structure": {"cell": {"a": 8.514, "c": 20.47}, "sites": [["Mg", "6a", 0, 0, 0.0003], ["Cr", "6a", 0, 0, 0.1398], ["Ti", "6a", 0, 0, 0.3549], ["P", "18b", 0.0002, 0.294, 0.2477], ["O", "18b", 0.0056, 0.1928, 0.3095], ["O", "18b", 0.0202, 0.1832, 0.924], ["O", "18b", 0.142, 0.4681, 0.8538], ["O", "18b", 0.1667, 0.4849, 0.2411]], "relaxed_in": "r²SCAN+U (U = 1 eV on Cr and 1.4 eV on Ti)", "starting_structure": "a calculated one from the Materials Project"}, "ground_state": {"method": "r²SCAN+U", "program": "our DFT code", "energy_above_hull_meV_per_atom": 4, "magnetic_order": "ferromagnetic", "kind_of_order_is_decided_in_this_method": false}, "notes_on_the_results": {"notes": ["The remaining notes are on the crystal's structure and ground state.", "The magnetic order is undecided, since the lowest states are too close to rank with confidence."]}, "run_times": {"this_property": ["Our DFT code, r²SCAN+U single point with density of states (36 atoms, 4×4×4 k-mesh, 8×8×8 k-mesh for the density of states, spin-polarised): 3.5 min on 16 vCPUs (AMD EPYC)."]}}